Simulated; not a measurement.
{"formula": "La2InGaO6", "space_group": "P2_1/c", "property": "spin–orbit splittings at the band edges", "method": {"name": "r²SCAN with spin–orbit coupling", "program": "dft", "known_error": "In our tests on 11 semiconductors with no atom heavier than tellurium, r²SCAN's split-off energies were typically 5% under the measured ones (in Carrier and Wei, arXiv:cond-mat/0403409), while its gaps are usually too narrow, and its spin splittings have had only one test against measurement (Sakano et al., arXiv:1205.3005)."}, "notes": ["The bands, and so the gap, were made self-consistent with spin–orbit coupling, with no atom moved.", "The crystal has an inversion, which with time reversal keeps every level twofold, so no band's spins are split.", "Coordinates of k are in the reciprocal axes of the conventional cell.", "The remaining notes are on the crystal's structure and ground state.", "The gap in r²SCAN is typically 20 to 30% too narrow, by our tests."], "structure": {"cell": {"a": 5.632, "b": 5.736, "c": 9.779, "beta": 124.8}, "sites": [["La", "4e", 0.2616, 0.0436, 0.7503], ["In", "2a", 0, 0, 0], ["Ga", "2d", 0.5, 0, 0.5], ["O", "4e", 0.1682, 0.0275, 0.2604], ["O", "4e", 0.2652, 0.6973, 0.048], ["O", "4e", 0.3551, 0.216, 0.051]], "relaxed_in": "r²SCAN", "starting_structure": "a calculated one from the Alexandria database"}, "values": {"r²SCAN_gap_without_the_coupling_eV": 3.99, "r²SCAN_gap_with_the_coupling_eV": 3.99, "valence_top_at": "zone-boundary point k = (0.5, 0.5, −0.5)", "conduction_bottom_at": "Γ", "valence_spin_splitting_meV": 0, "valence_spin_splitting_coefficient_α_eV_Å": 0, "conduction_spin_splitting_meV": 0, "conduction_spin_splitting_coefficient_α_eV_Å": 0}, "ground_state": {"method": "r²SCAN", "program": "dft", "energy_above_hull_meV_per_atom": 24, "magnetic_order": "none"}, "notes_on_the_results": {"notes": ["Without the coupling, neither edge is a threefold level that lies clear of the other bands, so no split-off energy is given."]}, "run_times": {"this_property": ["r²SCAN+SOC single point with band energies (20 atoms, 36 k-points, with a search for the band edges over many further k-points): 27 s on 16 vCPUs (AMD EPYC)."]}}